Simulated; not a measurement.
{"series": "AlN with 4 X on cation sites and 4 Hf on cation sites, in a cell of 48 formula units, as a film at +3% strain", "what_changes": "the element X", "about": "These values are gathered from the members' own records, and the series may have further members that aren't given here. A pair of members is compared in the methods that have both. The methods disagree on it if two put it in opposite orders, each by more than any stated margin, and it's otherwise too close to tell if one is within that margin. Signs are counted likewise. A percentage is null where the mean size is within the margin. Agreement between methods doesn't show that they're right.", "quantities": [{"quantity": "the wurtzite phase's gap, in eV", "methods_and_checks": ["DFT, from structures that the learned potential PET-MAD proposed. Each semilocal functional has its own relaxations, and any other method is a single point on those of r²SCAN+rVV10. A film is a bulk cell, strained from its own composition's stress-free wurtzite phase. The gap counts a defect's level. The nearest checks against measurements follow. The HSE06 gap, against AlScN, AlBN, AlYN and ZnMgO films: 12% off on 13 values (mark 10%); the changes are 39% off; 7 of 8 go the right way. This missed our marks."], "members": [{"member": "Mg", "r²SCAN+rVV10": 3.05, "r²SCAN": 3.08, "PBEsol": 2.6, "LDA": 2.58, "HSE06": 3.83}, {"member": "Ca", "r²SCAN+rVV10": 2.92, "r²SCAN": 2.94, "PBEsol": 2.5, "LDA": 2.47, "HSE06": 3.73}, {"member": "Zn", "r²SCAN+rVV10": 2.86, "r²SCAN": 2.89, "PBEsol": 2.45, "LDA": 2.42, "HSE06": 3.67}], "agreement": {"margin": 0.03, "all methods": {"on_each_member's_sign": {"agree": 3, "disagree": 0}, "on_each_pair's_order": {"agree": 3, "disagree": 0}}, "r²SCAN against r²SCAN+rVV10": {"on_each_member's_sign": {"agree": 3, "disagree": 0}, "on_each_pair's_order": {"agree": 3, "disagree": 0}, "mean_difference": 0.0267, "mean_absolute_difference_as_percent_of_the_mean_size": 0.9, "mean_absolute_difference_in_changes_between_members_as_percent_of_their_mean_size": 5.3}, "PBEsol against r²SCAN+rVV10": {"on_each_member's_sign": {"agree": 3, "disagree": 0}, "on_each_pair's_order": {"agree": 3, "disagree": 0}, "mean_difference": -0.427, "mean_absolute_difference_as_percent_of_the_mean_size": 14.5, "mean_absolute_difference_in_changes_between_members_as_percent_of_their_mean_size": 21.1}, "LDA against r²SCAN+rVV10": {"on_each_member's_sign": {"agree": 3, "disagree": 0}, "on_each_pair's_order": {"agree": 3, "disagree": 0}, "mean_difference": -0.453, "mean_absolute_difference_as_percent_of_the_mean_size": 15.4, "mean_absolute_difference_in_changes_between_members_as_percent_of_their_mean_size": 15.8}, "HSE06 against r²SCAN+rVV10": {"on_each_member's_sign": {"agree": 3, "disagree": 0}, "on_each_pair's_order": {"agree": 3, "disagree": 0}, "mean_difference": 0.8, "mean_absolute_difference_as_percent_of_the_mean_size": 27.2, "mean_absolute_difference_in_changes_between_members_as_percent_of_their_mean_size": 15.8}}}, {"quantity": "the barrier to uniform reversal by the layered hexagonal structure, in meV per formula unit", "methods_and_checks": ["DFT, from structures that the learned potential PET-MAD proposed. Each semilocal functional has its own relaxations, and any other method is a single point on those of r²SCAN+rVV10. A film is a bulk cell, strained from its own composition's stress-free wurtzite phase. A barrier is its top over the starting state, so it leaves out the larger climb from any lower structure on the way. Barriers have no measured values. The nearest checks against measurements follow, for r²SCAN+rVV10. The steepest slope of a uniform reversal's energy against its polarisation, in stress-free cells, against alloy films' coercive fields: 4.0 times as large on 9 values (mark 50%). This missed our marks. In clamped AlScN it's 6 times. Films switch by nuclei and moving walls. That slope's relative changes, against those of coercive fields: the changes are 39% off; 12 of 14 go the right way. This met our marks."], "members": [{"member": "Mg", "r²SCAN+rVV10": 132.9, "r²SCAN": 141.6, "PBEsol": 106.3, "LDA": 102.3, "HSE06": 135.3}, {"member": "Ca", "r²SCAN+rVV10": 179.5, "r²SCAN": 187.8, "PBEsol": 143.4, "LDA": 139.9, "HSE06": 181.1}, {"member": "Zn", "r²SCAN+rVV10": 170.0, "r²SCAN": 178.1, "PBEsol": 141.7, "LDA": 141.1, "HSE06": 173.5}], "agreement": {"margin": 2.0, "all methods": {"on_each_member's_sign": {"agree": 3, "disagree": 0}, "on_each_pair's_order": {"agree": 2, "disagree": 0, "too_close_to_tell": 1}}, "r²SCAN against r²SCAN+rVV10": {"on_each_member's_sign": {"agree": 3, "disagree": 0}, "on_each_pair's_order": {"agree": 3, "disagree": 0}, "mean_difference": 8.37, "mean_absolute_difference_as_percent_of_the_mean_size": 5.2, "mean_absolute_difference_in_changes_between_members_as_percent_of_their_mean_size": 1.3}, "PBEsol against r²SCAN+rVV10": {"on_each_member's_sign": {"agree": 3, "disagree": 0}, "on_each_pair's_order": {"agree": 2, "disagree": 0, "too_close_to_tell": 1}, "mean_difference": -30.3, "mean_absolute_difference_as_percent_of_the_mean_size": 18.9, "mean_absolute_difference_in_changes_between_members_as_percent_of_their_mean_size": 20.4}, "LDA against r²SCAN+rVV10": {"on_each_member's_sign": {"agree": 3, "disagree": 0}, "on_each_pair's_order": {"agree": 2, "disagree": 0, "too_close_to_tell": 1}, "mean_difference": -33.0, "mean_absolute_difference_as_percent_of_the_mean_size": 20.5, "mean_absolute_difference_in_changes_between_members_as_percent_of_their_mean_size": 23.0}, "HSE06 against r²SCAN+rVV10": {"on_each_member's_sign": {"agree": 3, "disagree": 0}, "on_each_pair's_order": {"agree": 3, "disagree": 0}, "mean_difference": 2.5, "mean_absolute_difference_as_percent_of_the_mean_size": 1.6, "mean_absolute_difference_in_changes_between_members_as_percent_of_their_mean_size": 4.1}}}, {"quantity": "the barrier on the lowest free path found, in meV per formula unit", "methods_and_checks": ["DFT, from structures that the learned potential PET-MAD proposed. Each semilocal functional has its own relaxations, and any other method is a single point on those of r²SCAN+rVV10. A film is a bulk cell, strained from its own composition's stress-free wurtzite phase. A barrier is its top over the starting state, so it leaves out the larger climb from any lower structure on the way. On a free path the rows of atoms needn't reverse in step, so its barrier depends on the cell's size. The main method is r²SCAN+rVV10. The other methods have only the saddle that is highest in the main one. Barriers have no measured values. The nearest checks against measurements follow, for r²SCAN+rVV10. The steepest slope of a uniform reversal's energy against its polarisation, in stress-free cells, against alloy films' coercive fields: 4.0 times as large on 9 values (mark 50%). This missed our marks. In clamped AlScN it's 6 times. Films switch by nuclei and moving walls. That slope's relative changes, against those of coercive fields: the changes are 39% off; 12 of 14 go the right way. This met our marks."], "members": [{"member": "Mg", "r²SCAN+rVV10": 65.4, "r²SCAN": 64.2, "PBEsol": 61.7, "LDA": 63.0, "HSE06": 64.0}, {"member": "Ca", "r²SCAN+rVV10": 60.4, "r²SCAN": 58.5, "PBEsol": 56.8, "LDA": 58.6, "HSE06": 57.8}, {"member": "Zn", "r²SCAN+rVV10": 69.7, "r²SCAN": 68.4, "PBEsol": 65.1, "LDA": 66.9, "HSE06": 68.1}], "agreement": {"margin": 2.0, "all methods": {"on_each_member's_sign": {"agree": 3, "disagree": 0}, "on_each_pair's_order": {"agree": 3, "disagree": 0}}, "r²SCAN against r²SCAN+rVV10": {"on_each_member's_sign": {"agree": 3, "disagree": 0}, "on_each_pair's_order": {"agree": 3, "disagree": 0}, "mean_difference": -1.47, "mean_absolute_difference_as_percent_of_the_mean_size": 2.3, "mean_absolute_difference_in_changes_between_members_as_percent_of_their_mean_size": 7.5}, "PBEsol against r²SCAN+rVV10": {"on_each_member's_sign": {"agree": 3, "disagree": 0}, "on_each_pair's_order": {"agree": 3, "disagree": 0}, "mean_difference": -3.97, "mean_absolute_difference_as_percent_of_the_mean_size": 6.1, "mean_absolute_difference_in_changes_between_members_as_percent_of_their_mean_size": 10.8}, "LDA against r²SCAN+rVV10": {"on_each_member's_sign": {"agree": 3, "disagree": 0}, "on_each_pair's_order": {"agree": 3, "disagree": 0}, "mean_difference": -2.33, "mean_absolute_difference_as_percent_of_the_mean_size": 3.6, "mean_absolute_difference_in_changes_between_members_as_percent_of_their_mean_size": 10.8}, "HSE06 against r²SCAN+rVV10": {"on_each_member's_sign": {"agree": 3, "disagree": 0}, "on_each_pair's_order": {"agree": 3, "disagree": 0}, "mean_difference": -1.87, "mean_absolute_difference_as_percent_of_the_mean_size": 2.9, "mean_absolute_difference_in_changes_between_members_as_percent_of_their_mean_size": 12.9}}}, {"quantity": "the polarisation that reverses by the layered hexagonal structure, in μC/cm²", "methods_and_checks": ["DFT, from structures that the learned potential PET-MAD proposed. Each semilocal functional has its own relaxations, and any other method is a single point on those of r²SCAN+rVV10. A film is a bulk cell, strained from its own composition's stress-free wurtzite phase. The nearest checks against measurements follow, for r²SCAN+rVV10. The polarisation, against the remanent one of AlScN, AlBN, AlYN, AlGdN, GaScN and ZnMgO films: 7% off on 15 values (mark 10%); the changes are 37% off; 6 of 6 go the right way. This met our marks."], "members": [{"member": "Mg", "r²SCAN+rVV10": 107.2, "r²SCAN": 107.7, "PBEsol": 104.8, "LDA": 105.9}, {"member": "Ca", "r²SCAN+rVV10": 105.8, "r²SCAN": 106.3, "PBEsol": 103.4, "LDA": 104.2}, {"member": "Zn", "r²SCAN+rVV10": 109.9, "r²SCAN": 110.3, "PBEsol": 107.9, "LDA": 109.3}], "agreement": {"margin": 0.3, "all methods": {"on_each_member's_sign": {"agree": 3, "disagree": 0}, "on_each_pair's_order": {"agree": 3, "disagree": 0}}, "r²SCAN against r²SCAN+rVV10": {"on_each_member's_sign": {"agree": 3, "disagree": 0}, "on_each_pair's_order": {"agree": 3, "disagree": 0}, "mean_difference": 0.467, "mean_absolute_difference_as_percent_of_the_mean_size": 0.4, "mean_absolute_difference_in_changes_between_members_as_percent_of_their_mean_size": 2.4}, "PBEsol against r²SCAN+rVV10": {"on_each_member's_sign": {"agree": 3, "disagree": 0}, "on_each_pair's_order": {"agree": 3, "disagree": 0}, "mean_difference": -2.27, "mean_absolute_difference_as_percent_of_the_mean_size": 2.1, "mean_absolute_difference_in_changes_between_members_as_percent_of_their_mean_size": 9.8}, "LDA against r²SCAN+rVV10": {"on_each_member's_sign": {"agree": 3, "disagree": 0}, "on_each_pair's_order": {"agree": 3, "disagree": 0}, "mean_difference": -1.17, "mean_absolute_difference_as_percent_of_the_mean_size": 1.1, "mean_absolute_difference_in_changes_between_members_as_percent_of_their_mean_size": 24.4}}}]}